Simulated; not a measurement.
{"formula": "ThRu2B2", "space_group": "Fddd", "property": "relaxed structure and formation energy", "method": {"name": "r²SCAN", "program": "our DFT code", "known_error": "On alloys and other crystals with few anions or none in our tests, it missed measured formation enthalpies by 0.05 eV per atom and volumes by 1.5% on average. Its competing phases and elements may have used one too. Put on one zero, their energies agreed within 0.13 meV per atom in nine of ten, but about one magnetic run in fifty ended in another state."}, "notes": ["A learned potential took the relaxation's first steps, and DFT finished it. No distortion of lower symmetry was looked for, except any that an order of spins or orbitals brings, so the crystal may be unstable against one.", "The values with spin–orbit coupling rest on a further run, with no atom moved. All the others leave it out. In our tests on ThN and ThTe, the coupling raised the formation energy by 0.01 eV per atom in our DFT code, but by 0.06 and 0.03 in VASP.", "The hull is built from a list of measured and predicted phases of these elements, in the same method. Most of those were relaxed by a learned potential and then loosely by DFT, which in a few left the potential's cell as it was.", "In our tests the cohesive energies of 22 transition metals missed by 0.4 eV per atom on average, and a compound carries its elements' errors in proportion.", "In our tests the cohesive energies of Th to Cm missed by up to 1 eV per atom.", "The states at the Fermi level are averaged over about 0.1 eV.", "The formation energy is relative to fcc Th, hcp Ru and α-rhombohedral B.", "Our list of phases has no other structure of this formula, so none was compared.", "Thorium has no stable isotope, so this crystal is radioactive."], "structure": {"origin_choice": 2, "cell": {"a": 6.532, "b": 9.023, "c": 10.087}, "sites": [["Th", "8a", 0.125, 0.125, 0.125], ["Ru", "16g", 0.125, 0.125, 0.4878], ["B", "16f", 0.125, 0.443, 0.125]], "relaxed_in": "r²SCAN", "before_relaxation": {"source": "a calculated one from the Materials Project", "space_group": "Fddd", "origin_choice": 2, "cell": {"a": 6.527, "b": 9.027, "c": 10.108}, "sites": [["Th", "8a", 0.125, 0.125, 0.125], ["Ru", "16g", 0.125, 0.125, 0.488], ["B", "16f", 0.125, 0.443, 0.125]]}}, "values": {"formation_energy_eV_per_atom": -0.642, "energy_above_hull_meV_per_atom": 0, "cohesive_energy_eV_per_atom": 6.82, "band_gap_eV": 0.0, "states_at_fermi_level_per_eV_per_atom": 0.28, "unenhanced_sommerfeld_coefficient_mJ_per_K2_per_mol_of_atoms": 0.66, "density_g_per_cm3": 10.19, "volume_Å3_per_atom": 14.86, "magnetic_order": "none", "formation_energy_with_spin_orbit_eV_per_atom": -0.643, "band_gap_with_spin_orbit_eV": 0.0, "states_at_fermi_level_with_spin_orbit_per_eV_per_atom": 0.28, "dimensions_of_bonding": 3, "is_polar": false, "nearest_neighbours_Å": {"Ru–B": 2.08, "Th–B": 2.87}, "neighbours": {"Th": "6 B (2 at 2.87 and 4 at 3.07 Å), 10 Ru (4 at 3.01, 4 at 3.55 and 2 at 3.66 Å) and 4 Th at 3.76 Å [4 more B at 3.66 Å]", "Ru": "4 B (2 at 2.08 and 2 at 2.15 Å), 3 Ru (1 at 2.77 and 2 at 2.80 Å) and 4 Th (2 at 3.01 and 2 at 3.55 Å)", "B": "4 Ru (2 at 2.08 and 2 at 2.15 Å) and 3 Th (1 at 2.87 and 2 at 3.07 Å)"}, "lowest_mixture_of_other_formulas": [{"formula": "ThRu4B4", "space_group": "I4_1/acd", "share_of_atoms": 0.6, "formation_energy_eV_per_atom": -0.583, "structure_is_from": "the Materials Project"}, {"formula": "ThRu", "space_group": "Cmcm", "share_of_atoms": 0.2, "formation_energy_eV_per_atom": -0.542, "structure_is_from": "the Materials Project"}, {"formula": "ThRuB4", "space_group": "I4/mmm", "share_of_atoms": 0.2, "formation_energy_eV_per_atom": -0.663, "structure_is_by_analogy": true}], "energy_above_that_mixture_meV_per_atom": -51}, "notes_on_the_results": {"notes": ["The relaxed crystal is itself among the listed phases, one from the Materials Project, and the Materials Project or the COD lists a sample in its space group.", "No lower state came from starting with parallel spins.", "Its electrons could fill whole bands, but these overlap the next by at least 0.92 eV."]}, "run_times": {"relaxation_and_ground_state": ["Our DFT code, r²SCAN single point, 5 runs (10 atoms): from 8 s (245 k-points, light settings) to 26 s (576 k-points) on 4 vCPUs (AMD EPYC), summing to 82 s.", "Our DFT code, r²SCAN relaxation (10 atoms, 256 k-points, 6 steps): 8 s on 16 vCPUs (AMD EPYC).", "Our DFT code, r²SCAN single point with band energies (10 atoms, 7×7×7 k-mesh, bands at 254 k-points): 8 s on 16 vCPUs (AMD EPYC).", "Our DFT code, r²SCAN single point with density of states (10 atoms, 189 k-points, 1,512-point k-mesh for the density of states): 8 s on 16 vCPUs (AMD EPYC).", "Our DFT code, r²SCAN+SOC single point with density of states (10 atoms, 189 k-points, 1,512-point k-mesh for the density of states): 26 s on 16 vCPUs (AMD EPYC).", "Together these used 19 vCPU-minutes."]}}